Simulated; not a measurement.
{"material": "amorphous As₁₅Se₈₅", "family": "selector and phase-change alloys", "design": {"base": "Se", "second": "As", "second_percent": 15, "third": null, "third_percent": 0, "fourth": null, "fourth_percent": 0}, "nominal_atomic_percent": {"As": 15.0, "Se": 85.0}, "method": "One cell of this glass, which learned potentials quenched from the melt and DFT then relaxed. One cell's values scatter about the glass's. The melts were cooled under a load, which was chosen to bring six trial glasses near their measured densities. So fast a quench leaves more disorder than a real glass has, and the composition may really crystallise or unmix. VASP then calculated the cells in r²SCAN+rVV10 at one k-point, without spin. A cell counts as relaxed if no force is over 0.15 eV/Å. A learned potential proposes how the ions follow a strain or a field, and directions in which it slides are pinned. That can leave one cell's modulus a fifth too high. The moduli are Voigt's averages, an upper bound. Neighbours are counted within 0.4 Å of the sum of their covalent radii but not across four-membered rings, and their means are over the atoms. The mean bond length averages each kind of bond's median. The formation energy is from the elements' crystals and molecules, whose runs had their own cutoff and k-meshes, with no correction. The electrons' responses are plain r²SCAN's. The spectrum is of independent electrons on a finer mesh, with the empty bands raised by HSE06's shift. Tauc's line is fitted where α is 100,000 to 400,000 per cm. The index is at 1550 nm, from that spectrum alone. The index leaves out the defects' absorption, below the Tauc gap or under 0.25 eV in r²SCAN. A nearly gapless cell's index can be a fifth from the others'.", "check_against_measurements": {"summary": "Against measurements on chalcogenide films and glasses, this method's mean error, and its root-mean-square error in a change, were: density 3% low and 4% (32 cases, and 1 with no value); Young's modulus 14% low and 20% (32 cases); index 7% high and 11% (18 cases); dielectric constant κ 4% high and 24% (8 cases, and 2 with no value); Tauc gap 22% low and 29% (27 cases). Over amorphous materials of all sorts, they were 1% high and 2% for 50 bond lengths, and 1% high and 13% for 53 coordination numbers. Between like materials the Tauc gap did no better than predicting no change. There were too few cases to judge dielectric constant κ. No formation energy or thermal conductivity was compared.", "properties": {"density": {"bar": "met", "least_change_taken_as_resolved": "10%"}, "Young's modulus": {"bar": "missed, with an error in a change of 20%, against a bar of 13% and 44% for predicting no change", "least_change_taken_as_resolved": "22%"}, "refractive index": {"bar": "missed, with an error in a change of 11%, against a bar of 3.5% and 22% for predicting no change", "least_change_taken_as_resolved": "13%"}, "mean bond length": {"bar": "missed, with an error in a change of 2.7% among films, against a bar of 2% and 22% for predicting no change", "least_change_taken_as_resolved": "4%"}, "mean coordination number": {"bar": "missed, with an error in a change of 13% (15% among films), against a bar of 10% and 69% for predicting no change", "least_change_taken_as_resolved": "17%"}}, "failed": {"Tauc gap, between like materials": "an error in a change of 29%, against a bar of 9% and 24% for predicting no change"}}, "atoms_in_the_cell": {"As": 16, "Se": 87}, "density_g_per_cm3": 4.291, "youngs_modulus_gpa": 12.966, "mean_coordination": 2.136, "mean_bond_length_angstrom": 2.382, "formation_energy_ev_per_atom": 0.049, "bulk_modulus_gpa": 11.924, "shear_modulus_gpa": 4.916, "failures": [], "structure_from_the_learned_potential": {"cubic_cell_side_angstrom": 14.614, "positions_angstrom": {"As": [[0.083, 13.871, 6.573], [1.874, 9.124, 2.222], [1.348, 9.718, 8.915], [4.641, 8.424, 8.255], [8.105, 6.516, 0.872], [7.291, 10.384, 6.697], [2.538, 5.642, 8.433], [9.531, 13.864, 3.505], [2.126, 12.751, 10.745], [11.443, 0.01, 14.144], [12.134, 11.706, 2.524], [6.207, 3.57, 2.094], [13.439, 4.655, 0.672], [11.424, 12.524, 11.378], [14.524, 3.39, 8.828], [10.147, 3.543, 0.225]], "Se": [[5.393, 14.294, 14.263], [12.986, 7.867, 9.817], [7.828, 5.187, 2.869], [10.348, 8.26, 3.055], [4.139, 11.878, 2.875], [7.237, 10.392, 14.019], [5.254, 3.937, 4.255], [3.331, 9.828, 3.993], [8.632, 13.148, 1.475], [11.678, 9.617, 8.815], [4.679, 4.996, 0.874], [14.072, 8.725, 13.563], [0.474, 10.987, 10.782], [4.745, 14.15, 9.302], [11.957, 5.998, 6.074], [9.676, 13.601, 10.001], [13.989, 10.876, 3.886], [9.931, 2.276, 9.601], [1.903, 13.518, 13.008], [2.763, 11.379, 7.85], [3.261, 8.895, 10.171], [9.248, 3.555, 6.17], [13.642, 7.354, 3.043], [5.696, 14.396, 1.933], [9.322, 11.596, 6.168], [13.04, 9.494, 5.492], [7.493, 0.906, 13.78], [10.49, 6.961, 1.115], [2.815, 2.738, 13.238], [13.144, 10.855, 7.528], [2.586, 11.497, 14.09], [1.03, 0.104, 4.551], [12.024, 13.945, 3.272], [11.822, 0.964, 8.465], [12.709, 14.43, 12.081], [10.162, 12.681, 13.489], [10.083, 1.826, 13.141], [5.317, 7.616, 12.703], [8.525, 13.652, 6.927], [13.568, 12.158, 0.62], [3.082, 7.317, 6.791], [7.205, 6.071, 7.626], [9.271, 10.301, 2.423], [4.817, 3.941, 13.398], [14.035, 2.338, 0.537], [5.59, 11.92, 5.899], [0.715, 5.666, 14.136], [3.909, 1.935, 4.359], [3.17, 7.787, 13.547], [5.722, 6.51, 9.338], [8.117, 9.067, 9.647], [3.782, 1.274, 2.168], [9.04, 7.687, 8.075], [0.791, 0.038, 10.046], [10.955, 4.363, 9.469], [8.619, 7.849, 11.686], [1.297, 4.29, 12.335], [9.7, 5.784, 5.508], [6.821, 13.858, 5.313], [11.794, 4.803, 13.581], [1.432, 11.88, 5.995], [9.172, 1.576, 2.967], [12.945, 2.523, 7.208], [10.596, 2.422, 4.651], [5.278, 3.219, 8.853], [12.825, 5.385, 3.952], [1.675, 0.428, 7.911], [5.796, 9.904, 12.305], [9.325, 9.495, 13.092], [0.934, 2.816, 2.292], [1.396, 6.999, 3.26], [3.894, 8.525, 1.093], [12.59, 10.649, 13.769], [2.255, 12.389, 1.645], [7.008, 9.655, 2.913], [5.82, 1.191, 7.886], [6.208, 12.34, 9.495], [12.983, 4.008, 10.595], [7.252, 8.678, 4.996], [7.796, 12.683, 11.163], [6.858, 1.32, 11.525], [12.495, 7.796, 12.132], [0.276, 5.421, 7.583], [14.547, 2.253, 4.3], [8.304, 4.759, 13.848], [3.333, 3.645, 7.39], [7.611, 3.367, 10.82]]}}, "structure_relaxed_by_dft": {"cubic_cell_side_angstrom": 14.616, "positions_angstrom": {"As": [[0.336, 13.846, 6.661], [1.838, 9.047, 2.403], [1.391, 9.783, 8.9], [4.608, 8.41, 8.393], [8.065, 6.462, 0.697], [7.117, 10.5, 6.658], [2.529, 5.562, 8.391], [9.637, 14.044, 3.363], [2.255, 12.701, 10.843], [11.31, 0.114, 14.001], [12.178, 11.8, 2.626], [6.188, 3.587, 2.079], [13.224, 4.513, 0.706], [11.876, 12.53, 11.336], [14.578, 3.294, 8.881], [9.916, 3.452, 14.541]], "Se": [[5.328, 13.929, 14.43], [13.113, 7.889, 9.94], [7.977, 5.117, 2.696], [10.251, 8.266, 2.879], [4.047, 11.916, 2.914], [7.232, 10.689, 13.953], [5.382, 3.956, 4.285], [3.377, 9.806, 4.07], [8.951, 13.532, 1.169], [11.706, 9.614, 8.982], [4.668, 5.094, 0.91], [14.175, 8.845, 13.61], [0.468, 11.091, 10.717], [5.046, 14.383, 9.53], [11.855, 5.996, 6.138], [10.187, 12.899, 9.451], [13.994, 10.918, 4.015], [10.274, 1.555, 9.264], [1.917, 13.454, 13.1], [2.931, 11.378, 7.893], [3.147, 8.843, 10.278], [9.055, 3.68, 6.284], [13.52, 7.345, 3.109], [5.618, 14.389, 2.066], [9.189, 11.57, 6.039], [12.864, 9.65, 5.599], [7.375, 0.457, 13.709], [10.451, 6.965, 0.926], [2.678, 2.73, 13.444], [12.971, 11.012, 7.655], [2.34, 11.38, 14.208], [1.135, 0.07, 4.565], [12.115, 14.053, 3.371], [12.191, 0.502, 8.154], [12.847, 14.577, 12.036], [10.257, 12.735, 13.194], [9.837, 1.719, 12.851], [5.296, 7.796, 12.804], [8.607, 13.712, 6.756], [13.511, 12.339, 0.681], [3.066, 7.348, 6.866], [7.152, 6.184, 7.653], [9.231, 10.31, 2.334], [4.701, 3.942, 13.477], [13.95, 2.226, 0.567], [5.518, 12.201, 5.951], [0.513, 5.612, 14.238], [3.856, 2.06, 4.368], [3.148, 7.752, 13.688], [5.706, 6.491, 9.43], [7.98, 9.17, 9.705], [3.762, 1.331, 2.19], [8.962, 7.827, 8.132], [1.111, 0.101, 10.092], [10.902, 3.804, 9.163], [8.525, 7.977, 11.75], [1.16, 4.238, 12.478], [9.585, 5.912, 5.598], [6.898, 13.936, 5.13], [11.708, 4.682, 13.48], [1.619, 11.819, 6.003], [9.408, 1.801, 3.029], [13.212, 2.323, 7.132], [10.565, 2.495, 4.979], [5.274, 3.271, 8.751], [12.667, 5.368, 3.996], [2.016, 0.351, 7.946], [5.722, 10.098, 12.324], [9.293, 9.652, 13.092], [0.877, 2.832, 2.266], [1.246, 7.008, 3.548], [3.843, 8.377, 1.273], [12.658, 10.731, 13.849], [2.116, 12.393, 1.749], [6.945, 9.802, 2.848], [5.96, 1.219, 7.89], [6.44, 12.496, 9.679], [12.843, 3.818, 10.493], [7.105, 8.781, 4.924], [8.32, 13.12, 10.937], [6.069, 1.57, 11.937], [12.562, 7.861, 12.225], [0.261, 5.324, 7.591], [14.596, 2.198, 4.309], [8.185, 4.799, 13.541], [3.354, 3.62, 7.249], [7.493, 2.758, 10.679]]}}, "run_times": ["melt and quench on a learned NEP in LAMMPS, and an anneal on PET-MAD-S 1.6, 6 runs (97 to 104 atoms): 1,204 to 1,618 s each on 4 vCPUs (AMD EPYC).", "r²SCAN+rVV10 relaxation in VASP, 6 runs (97 to 104 atoms): 573 to 2,316 s each on 16 vCPUs (AMD EPYC).", "r²SCAN response to a field in VASP, with no result, 2 runs: 83 to 84 s each on 16 vCPUs (AMD EPYC, Intel Xeon).", "r²SCAN+rVV10 elastic constants in VASP, 6 runs (97 to 104 atoms): 740 to 921 s each on 16 vCPUs (AMD EPYC, Intel Xeon).", "HSE06 levels in VASP, 4 runs (97 to 104 atoms): 124 to 238 s each on 16 vCPUs (AMD EPYC, Intel Xeon).", "r²SCAN optical spectrum in VASP, 4 runs (97 to 104 atoms): 378 to 838 s each on 16 vCPUs (AMD EPYC, Intel Xeon).", "r²SCAN response to a field in VASP, 2 runs (97 to 104 atoms): 2,068 to 2,626 s each on 16 vCPUs (AMD EPYC).", "r²SCAN+rVV10 force constants in VASP, 2 runs (97 to 104 atoms): 512 to 602 s each on 16 vCPUs (AMD EPYC)."]}